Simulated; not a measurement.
{"series": "Ions by the loss of CO from MF(CO)2, in the gas", "what_changes": "the central atom, M", "about": "These values are gathered from the members' own records, and the series may have further members that aren't given here. A pair of members is compared in the methods that have both. The methods disagree on it if two put it in opposite orders, each by more than any stated margin, and it's otherwise too close to tell if one is within that margin. Signs are counted likewise. A percentage is null where the mean size is within the margin. Agreement between methods doesn't show that they're right.", "quantities": [{"quantity": "the threshold at 0 K of dissociative ionisation, in eV", "methods_and_checks": ["A threshold is the least energy that an electron has to bring for the parts at rest, with no barrier or resonance calculated, and a negative one means that the step gives out energy. Single points in PySCF, in a triple-zeta basis with diffuse functions (quadruple zeta for CCSD(T)), on ωB97X-D3(BJ) structures, with a shared spin–orbit shift and, unless the value is vertical, zero-point energy. A member may never have been made. Each ion has the lowest form that any start reached. Other isomers weren't searched for, and may lie lower. The check that follows covers only the members that are marked as within it. On 16 measured thresholds of dissociative ionisation (of halomethanes, three hydrides and three carbonyls), ωB97M-V is off by a mean of 0.25 eV (2.1%), which passes the limit of 3% that was set beforehand, as do its trends."], "members": [{"member": "e⁻ + FeF(CO)2 → FeF(CO)⁺ + CO + 2 e⁻", "note": "The methods disagree on the spin of FeF(CO)2: the doublet is lower in r²SCAN-D4 and B2GP-PLYP-D3(BJ), by up to 0.37 eV. The relaxed FeF(CO)2 is taken as the quartet in every method. In the reference determinant of CCSD(T), FeF(CO)2 is a mixture of spins (⟨S²⟩ is 4.07, against 3.75 for a pure quartet), which makes CCSD(T) and B2GP-PLYP-D3(BJ) less sure.", "ωB97M-V": 8.55, "PBE0-D3(BJ)": 8.91, "r²SCAN-D4": 9.54, "B2GP-PLYP-D3(BJ)": 8.46, "CCSD(T)": 8.6}, {"member": "e⁻ + RuF(CO)2 → RuF(CO)⁺ + CO + 2 e⁻", "note": "ωB97M-V is 0.42 eV from CCSD(T) for this value, so the main value is unsure. The quintet of RuF(CO)⁺ lies too close to its triplet to be sure of its spin.", "ωB97M-V": 10.63, "PBE0-D3(BJ)": 11.15, "r²SCAN-D4": 11.43, "B2GP-PLYP-D3(BJ)": 11.32, "CCSD(T)": 11.06}, {"member": "e⁻ + CoF(CO)2 → CoF(CO)⁺ + CO + 2 e⁻", "note": "CCSD(T) is unsure, since its triples move it by 0.79 eV for this value. In the reference determinant of B2GP-PLYP-D3(BJ), CoF(CO)2 is a mixture of spins (⟨S²⟩ is 2.24, against 2.00 for a pure triplet), which makes B2GP-PLYP-D3(BJ) less sure.", "ωB97M-V": 9.45, "PBE0-D3(BJ)": 9.78, "r²SCAN-D4": 10.51, "B2GP-PLYP-D3(BJ)": 9.81, "CCSD(T)": 9.7}, {"member": "e⁻ + IrF(CO)2 → IrF(CO)⁺ + CO + 2 e⁻", "note": "ωB97M-V is 0.43 eV from CCSD(T) for this value, so the main value is unsure. The spin–orbit shift, which is only rough for a transition metal's ions, is 0.34 eV for this value.", "ωB97M-V": 11.87, "PBE0-D3(BJ)": 12.42, "r²SCAN-D4": 12.61, "B2GP-PLYP-D3(BJ)": 12.61, "CCSD(T)": 12.3}], "agreement": {"margin": 0.05, "all methods": {"on_each_member's_sign": {"agree": 4, "disagree": 0}, "on_each_pair's_order": {"agree": 6, "disagree": 0}}, "PBE0-D3(BJ) against ωB97M-V": {"on_each_member's_sign": {"agree": 4, "disagree": 0}, "on_each_pair's_order": {"agree": 6, "disagree": 0}, "mean_difference": 0.44, "mean_absolute_difference_as_percent_of_the_mean_size": 4.3, "mean_absolute_difference_in_changes_between_members_as_percent_of_their_mean_size": 7.4}, "r²SCAN-D4 against ωB97M-V": {"on_each_member's_sign": {"agree": 4, "disagree": 0}, "on_each_pair's_order": {"agree": 6, "disagree": 0}, "mean_difference": 0.897, "mean_absolute_difference_as_percent_of_the_mean_size": 8.9, "mean_absolute_difference_in_changes_between_members_as_percent_of_their_mean_size": 10.3}, "B2GP-PLYP-D3(BJ) against ωB97M-V": {"on_each_member's_sign": {"agree": 4, "disagree": 0}, "on_each_pair's_order": {"agree": 6, "disagree": 0}, "mean_difference": 0.425, "mean_absolute_difference_as_percent_of_the_mean_size": 4.6, "mean_absolute_difference_in_changes_between_members_as_percent_of_their_mean_size": 25.3}, "CCSD(T) against ωB97M-V": {"on_each_member's_sign": {"agree": 4, "disagree": 0}, "on_each_pair's_order": {"agree": 6, "disagree": 0}, "mean_difference": 0.29, "mean_absolute_difference_as_percent_of_the_mean_size": 2.9, "mean_absolute_difference_in_changes_between_members_as_percent_of_their_mean_size": 11.8}}}, {"quantity": "the threshold at 0 K of dissociative attachment, with the electron on what remains, in eV", "methods_and_checks": ["A threshold is the least energy that an electron has to bring for the parts at rest, with no barrier or resonance calculated, and a negative one means that the step gives out energy. Single points in PySCF, in a triple-zeta basis with diffuse functions (quadruple zeta for CCSD(T)), on ωB97X-D3(BJ) structures, with a shared spin–orbit shift and, unless the value is vertical, zero-point energy. A member may never have been made. Each ion has the lowest form that any start reached. Other isomers weren't searched for, and may lie lower. Thresholds of attachment aren't checked against measurements."], "members": [{"member": "e⁻ + FeF(CO)2 → FeF(CO)⁻ + CO", "note": "The methods disagree on the spin of FeF(CO)2: the doublet is lower in r²SCAN-D4 and B2GP-PLYP-D3(BJ), by up to 0.37 eV. The relaxed FeF(CO)2 is taken as the quartet in every method. In the reference determinant of CCSD(T), FeF(CO)2 is a mixture of spins (⟨S²⟩ is 4.07, against 3.75 for a pure quartet), which makes CCSD(T) and B2GP-PLYP-D3(BJ) less sure. Its own record has more doubts.", "ωB97M-V": -0.52, "PBE0-D3(BJ)": -0.34, "r²SCAN-D4": -0.25, "B2GP-PLYP-D3(BJ)": -0.46, "CCSD(T)": -0.81}, {"member": "e⁻ + RuF(CO)2 → RuF(CO)⁻ + CO", "ωB97M-V": -0.12, "PBE0-D3(BJ)": 0.15, "r²SCAN-D4": 0.3, "B2GP-PLYP-D3(BJ)": -0.02, "CCSD(T)": -0.13}, {"member": "e⁻ + CoF(CO)2 → CoF(CO)⁻ + CO", "note": "In the reference determinant of B2GP-PLYP-D3(BJ), CoF(CO)2 is a mixture of spins (⟨S²⟩ is 2.24, against 2.00 for a pure triplet), which makes B2GP-PLYP-D3(BJ) less sure. In ωB97M-V, CoF(CO)⁻ is a mixture of spins (⟨S²⟩ is 1.01, against 0.75 for a pure doublet), and no energy is corrected for that.", "ωB97M-V": -0.67, "PBE0-D3(BJ)": -0.52, "r²SCAN-D4": -0.58, "B2GP-PLYP-D3(BJ)": -0.25, "CCSD(T)": -0.88}, {"member": "e⁻ + IrF(CO)2 → IrF(CO)⁻ + CO", "ωB97M-V": -0.69, "PBE0-D3(BJ)": -0.29, "r²SCAN-D4": -0.16, "B2GP-PLYP-D3(BJ)": -0.47, "CCSD(T)": -0.64}], "agreement": {"margin": 0.05, "all methods": {"on_each_member's_sign": {"agree": 3, "disagree": 1}, "on_each_pair's_order": {"agree": 3, "disagree": 3}}, "PBE0-D3(BJ) against ωB97M-V": {"on_each_member's_sign": {"agree": 3, "disagree": 1}, "on_each_pair's_order": {"agree": 4, "disagree": 0, "too_close_to_tell": 2}, "mean_difference": 0.25, "mean_absolute_difference_as_percent_of_the_mean_size": 50.0, "mean_absolute_difference_in_changes_between_members_as_percent_of_their_mean_size": 45.2}, "r²SCAN-D4 against ωB97M-V": {"on_each_member's_sign": {"agree": 3, "disagree": 1}, "on_each_pair's_order": {"agree": 4, "disagree": 1, "too_close_to_tell": 1}, "mean_difference": 0.328, "mean_absolute_difference_as_percent_of_the_mean_size": 65.5, "mean_absolute_difference_in_changes_between_members_as_percent_of_their_mean_size": 79.0}, "B2GP-PLYP-D3(BJ) against ωB97M-V": {"on_each_member's_sign": {"agree": 3, "disagree": 0, "too_close_to_tell": 1}, "on_each_pair's_order": {"agree": 3, "disagree": 1, "too_close_to_tell": 2}, "mean_difference": 0.2, "mean_absolute_difference_as_percent_of_the_mean_size": 40.0, "mean_absolute_difference_in_changes_between_members_as_percent_of_their_mean_size": 64.5}, "CCSD(T) against ωB97M-V": {"on_each_member's_sign": {"agree": 4, "disagree": 0}, "on_each_pair's_order": {"agree": 4, "disagree": 1, "too_close_to_tell": 1}, "mean_difference": -0.115, "mean_absolute_difference_as_percent_of_the_mean_size": 28.0, "mean_absolute_difference_in_changes_between_members_as_percent_of_their_mean_size": 65.6}}}]}